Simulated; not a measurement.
{"formula": "Ti4NbSiSb2", "space_group": "I4/mcm", "property": "Bader charges", "method": {"name": "r²SCAN, with Bader's analysis of the density", "program": "our DFT code", "known_error": "In our tests on over 100 crystals, our DFT code's and VASP's mean charges of an element differed by 0.01 e in the median, and by about 0.3 e at most, in perchlorates, where our DFT code's match a calculation with all the electrons."}, "notes": ["A Bader charge is not an oxidation state: in a salt it's usually smaller, and in an alloy it also counts how the atoms share the space.", "Our own script averages the atoms' charges, and gives any maximum of the density on a bond between two like atoms of a non-metal or metalloid to those atoms.", "Electrons between the atoms, as in an electride, count as an atom's unless the density has a maximum there.", "The values leave out spin–orbit coupling."], "structure": {"cell": {"a": 10.398, "c": 5.182}, "sites": [["Ti", "16k", 0.0694, 0.2107, 0], ["Nb", "4b", 0, 0.5, 0.25], ["Si", "4a", 0, 0, 0.25], ["Sb", "8h", 0.1691, 0.6691, 0]], "relaxed_in": "r²SCAN", "starting_structure": "a calculated one, made by putting other elements into a structure from the Materials Project or the Crystallography Open Database and relaxing it with the learned potential PET-OMat"}, "values": {"mean_charges_e": {"Ti": 1.1, "Nb": 0.33, "Si": -1.64, "Sb": -1.55}, "mean_basin_volumes_Å3": {"Ti": 11.9, "Nb": 17.7, "Si": 20.5, "Sb": 27.1}}, "ground_state": {"method": "r²SCAN", "program": "our DFT code", "energy_above_hull_meV_per_atom": 24, "magnetic_order": "none"}, "run_times": {"this_property": ["Our DFT code, r²SCAN single point with Bader charges (16 atoms, 320 k-points): 46 s on 4 vCPUs (AMD EPYC)."]}}